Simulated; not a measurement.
{"formula": "SrRu3O9", "space_group": "P2_1/m", "property": "band gap", "method": {"name": "HSE06, without phonons or spin–orbit coupling", "program": "dft", "known_error": "In our one test on a magnet of a 4d or 5d metal HSE06's gap was about 2 eV wider than the measured one, and in 44 magnetic insulators of 3d metals it missed by 0.7 eV on average."}, "notes": ["Whether the gap is direct is judged in the zone of the magnetic cell, which is twice as large as the crystal's primitive cell and folds its bands.", "The remaining notes are on the crystal's structure and ground state.", "A non-collinear magnetic order, of which none was calculated, may be lower.", "Without a U, r²SCAN can turn an insulating oxide or halide with moments into a metal.", "r²SCAN can give a metal moments that are too large, or that the real one lacks, and can choose the wrong order."], "caution": "Some of these results are doubtful; see the notes after them.", "values": {"band_gap_eV": 0.29, "gap_type": "indirect", "least_direct_gap_eV": 0.38}, "structure": {"cell": {"a": 5.444, "b": 7.406, "c": 7.882, "beta": 94}, "sites": [["Sr", "2e", 0.0367, 0.25, 0.4384], ["Ru", "2a", 0, 0, 0], ["Ru", "4f", 0.4672, 0.0019, 0.6951], ["O", "2e", 0.0685, 0.25, 0.99], ["O", "2e", 0.3815, 0.25, 0.6828], ["O", "2e", 0.4478, 0.25, 0.301], ["O", "4f", 0.1646, 0.5472, 0.7913], ["O", "4f", 0.2829, 0.5361, 0.4736], ["O", "4f", 0.3012, 0.5372, 0.1244]], "relaxed_in": "r²SCAN", "starting_structure": "a calculated one from the Alexandria database"}, "ground_state": {"method": "r²SCAN", "program": "dft", "energy_above_hull_meV_per_atom": 53, "band_gap_eV": 0.0, "magnetic_order": "antiferromagnetic"}, "notes_on_the_results": {"notes": ["HSE06 can hold up moments and open a false gap in a compound of a 4d or 5d metal that is really a metal, as many ruthenates and molybdates are.", "The remaining notes are on the crystal's structure and ground state.", "The ground state leaves out spin–orbit coupling, which is strong on Ru, and can change or remove the moments, and with them the order and any gap."]}, "run_times": {"this_property": ["HSE06 single point with band energies, 4 runs (52 atoms, 20 k-points, spin-polarised): from 3.2 min to 4.7 min (both of those: bands at 15 k-points) on 32 vCPUs (AMD EPYC), summing to 16 min.", "PBEsol+U single point, 6 runs (52 atoms, 6 k-points, spin-polarised): 20 to 35 s each on 4 vCPUs (AMD EPYC), summing to 2.9 min.", "PBEsol+U search for the lowest filling of the orbitals (52 atoms, 6 k-points, spin-polarised, light settings): 3.7 min on 16 vCPUs (AMD EPYC).", "HSE06 single point with band energies (52 atoms, 20 k-points, bands at 12 k-points, spin-polarised): 6.1 h on 32 vCPUs (AMD EPYC).", "Together these used 204 vCPU-hours."]}}